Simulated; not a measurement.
{"formula": "SiI4", "space_group": "Pa-3", "property": "relaxed structure and ground state", "method": {"name": "PBE", "program": "dft", "in_general": "The crystal is relaxed with density functional theory in a plane-wave PAW code, using PBE, a GGA functional, with spin. DFT starts from a learned potential's guess (PET-MAD or PET-OMat) where that lies near the starting structure, and from the starting structure too where the guess goes far. A few collinear magnetic orders are tried wherever a moment survives, and the relaxation keeps the starting symmetry unless such an order lowers it. All this is at 0 K, for perfectly ordered crystals, without zero-point energy, spin–orbit coupling, a Hubbard U or long-range dispersion forces.", "caveats": ["Spin–orbit coupling, which is left out, may narrow this gap. In our tests on 207 iodides, pooled over methods from PBE and r²SCAN to hybrids and G₀W₀, it took 0.2 eV off the gap in the median, and up to 0.5."]}, "caution": "Some of these results are doubtful; see the notes after them.", "structure": {"cell": {"a": 13.12}, "sites": [["Si", "8c", 0.1357, 0.1357, 0.1357], ["I", "8c", 0.2436, 0.2436, 0.2436], ["I", "24d", 0.0154, 0.243, 0.0399]], "relaxed_in": "PBE", "starting_structure": "a measured one from the Crystallography Open Database", "before_relaxation": {"space_group": "Pa-3", "cell": {"a": 11.98}, "sites": [["Si", "8c", 0.1307, 0.1307, 0.1307], ["I", "8c", 0.2471, 0.2471, 0.2471], ["I", "24d", 0.0081, 0.248, 0.02]]}}, "values": {"volume_Å3_per_atom": 56.46, "density_g_per_cm3": 3.15, "formation_energy_eV_per_atom": -0.381, "band_gap_eV": 2.8, "least_direct_gap_eV": 2.8, "magnetic_order": "none"}, "measured": ["Measured at an unlisted temperature: a = 11.980 Å (Monatshefte für Chemie 131, 813, 2000; COD 1525681). The relaxed volume is 31.4% larger. In the measured cell, the relaxed fractional coordinates put every atom within 0.27 Å of its measured place."], "notes_on_the_results": {"notes": ["Relaxed SiI₄: space group Pa-3, 40 atoms in the primitive cell, 56.46 Å³ per atom, 3.15 g/cm³", "Neighbours: Si has 4 I (1 at 2.45 and 3 at 2.46 Å) [SiI₄ tetrahedron]. I1 has 1 Si at 2.45 Å. I2 has 1 Si at 2.46 Å.", "The strongest bonds, judged by their lengths, form separate SiI₄ groups, and the shortest contact between those is I–I at 4.56 Å.", "Formation energy: −0.381 eV per atom, from Si (space group Fd-3m) and solid I₂ (space group Cmce).", "Magnetism: no moments survive from a start with parallel spins.", "Band gap (PBE): 2.80 eV, direct, at Γ. Spin–orbit coupling, which is left out, may narrow this gap. In our tests on 207 iodides, pooled over methods from PBE and r²SCAN to hybrids and G₀W₀, it took 0.2 eV off the gap in the median, and up to 0.5."], "on_the_method": {"caveats": ["Its layers, chains or molecules are all but unbound in this functional, so its volume probably depends on where the relaxation stopped."]}}, "run_times": {"this_calculation": ["PBE single point (40 atoms, 2×2×2 k-mesh, spin-polarised): 85 s on 4 vCPUs (AMD EPYC).", "PBE relaxation, 3 runs (40 atoms): from 12 s (3×3×3 k-mesh, 2 steps) to 34 s (2×2×2 k-mesh, 9 steps) on 16 vCPUs, summing to 60 s.", "PBE single point with band energies (40 atoms, 4 k-points, bands at 6 k-points): 12 s on 16 vCPUs (AMD EPYC).", "PBE single point with band energies (40 atoms, 4 k-points, bands at 2 k-points): 19 s on 4 vCPUs (AMD EPYC).", "Together these used 26 vCPU-minutes."]}}